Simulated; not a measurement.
{"formula": "Ba2Zn2Sb2O", "space_group": "P6_3/mmc", "property": "Bader charges", "method": {"name": "r²SCAN+rVV10, with Bader's analysis of the density", "program": "our DFT code", "known_error": "In our tests on over 100 crystals, our DFT code's and VASP's mean charges of an element differed by 0.01 e in the median, and by about 0.3 e at most, in perchlorates, where our DFT code's match a calculation with all the electrons."}, "notes": ["Sites are numbered by element in the order of the structure's list, and are given only where an element's atoms differ by 0.05 e or more.", "A Bader charge is not an oxidation state: in a salt it's usually smaller, and in an alloy it also counts how the atoms share the space.", "Our own script averages the atoms' charges, and gives any maximum of the density on a bond between two like atoms of a non-metal or metalloid to those atoms.", "The values leave out spin–orbit coupling.", "The remaining notes are on the crystal's structure and ground state.", "The gap of an oxide of Zn, Cd, In or tetravalent Sn in r²SCAN+rVV10 is often half the real one.", "With spin–orbit coupling a gap in r²SCAN+rVV10 is usually too narrow, so it needn't be nearer the real one than the gap without."], "structure": {"cell": {"a": 4.578, "c": 20.086}, "sites": [["Ba", "2a", 0, 0, 0], ["Ba", "2b", 0, 0, 0.25], ["Zn", "4f", "1/3", "2/3", 0.1493], ["Sb", "4f", "1/3", "2/3", 0.6134], ["O", "2c", "1/3", "2/3", 0.25]], "relaxed_in": "r²SCAN+rVV10", "starting_structure": "a calculated one from the Open Quantum Materials Database"}, "values": {"mean_charges_e": {"Ba": 1.37, "Zn": 0.46, "Sb": -1.15, "O": -1.36}, "charges_of_unlike_sites_e": {"Ba1": 1.32, "Ba2": 1.43}, "mean_basin_volumes_Å3": {"Ba": 26.9, "Zn": 16.5, "Sb": 40.7, "O": 14.2}}, "ground_state": {"method": "r²SCAN+rVV10", "program": "our DFT code", "energy_above_hull_meV_per_atom": 0, "magnetic_order": "none"}, "run_times": {"this_property": ["Our DFT code, r²SCAN+rVV10 single point with Bader charges (14 atoms, 128 k-points): 34 s on 4 vCPUs (AMD EPYC)."]}}